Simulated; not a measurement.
{"formula": "KCaI3", "space_group": "Cmcm", "property": "electric field gradients and quadrupole couplings", "method": {"name": "r²SCAN+rVV10", "program": "dft", "known_error": "In our tests on 74 crystals, 83 quadrupole couplings of various elements lay typically 10% from the measured ones, and within 25% four times in five, though small ones can be far off."}, "notes": ["The gradients are for atoms at rest. Vzz is the tensor's principal value of largest size. A coupling is the size of eQVzz/h, for the isotope's tabulated quadrupole moment Q (Stone, IAEA, INDC(NDS)-0833, 2021). A site's number counts its element's sites in the structure's order.", "Spin–orbit coupling is left out, which can move the gradients at and beside I. In our tests it moved some heavy elements' by next to nothing, and Bi's in Bi₂Se₃ by over half.", "The remaining notes are on the crystal's structure and ground state.", "The gap of a halide in r²SCAN+rVV10 is typically 25 to 35% too narrow, by our tests.", "With spin–orbit coupling a gap in r²SCAN+rVV10 is usually too narrow, so it needn't be nearer the real one than the gap without."], "caution": "Some of these results are doubtful; see the notes after them.", "values": {"sites": {"K": {"Vzz_1e21_V_per_m2": 0.42, "asymmetry": 0.1, "isotope": "39K", "quadrupole_coupling_size_MHz": 0.618, "highest_NQR_line_MHz": 0.31}, "Ca": {"Vzz_1e21_V_per_m2": 0.38, "asymmetry": 0.59, "isotope": "43Ca", "quadrupole_coupling_size_MHz": 0.374, "highest_NQR_line_MHz": 0.077}, "I1": {"Vzz_1e21_V_per_m2": -12.6, "asymmetry": 0.97, "isotope": "127I", "quadrupole_coupling_size_MHz": 210, "highest_NQR_line_MHz": 55.7}, "I2": {"Vzz_1e21_V_per_m2": -11.9, "asymmetry": 0.29, "Vzz_axis": "at 82° to its shortest bond (to Ca)", "isotope": "127I", "quadrupole_coupling_size_MHz": 198, "highest_NQR_line_MHz": 58.3}}}, "structure": {"cell": {"a": 4.537, "b": 14.973, "c": 11.579}, "sites": [["K", "4c", 0, 0.2508, 0.25], ["Ca", "4a", 0, 0, 0], ["I", "4c", 0, 0.9272, 0.25], ["I", "8f", 0, 0.362, 0.5574]], "relaxed_in": "r²SCAN+rVV10", "starting_structure": "a calculated one from the Materials Project"}, "ground_state": {"method": "r²SCAN+rVV10", "program": "dft", "energy_above_hull_meV_per_atom": 0, "magnetic_order": "none"}, "notes_on_the_results": {"notes": ["By Löwdin's projections, I1's p orbital along the axis of Vzz holds 1.90 electrons, and the two across it 1.83 each on average; I2's p orbital along the axis of Vzz holds 1.90 electrons, and the two across it 1.82 each on average. These counts move charge from anions to cations, so they compare only between sites with like neighbours, and to about 0.03 electron. In our tests an imbalance of under 0.2 electron followed the gradient poorly.", "Where the asymmetry is near 1, Vzz's sign and axis say little."]}, "run_times": {"this_property": ["r²SCAN+rVV10 single point with electric field gradients (10 atoms, 120 k-points): 37 s on 4 vCPUs (Intel Xeon).", "r²SCAN+rVV10 single point (10 atoms, 120 k-points): 44 s on 4 vCPUs (Intel Xeon).", "Together these used 5.4 vCPU-minutes."]}}